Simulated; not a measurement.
{"material": "amorphous SiO₂/largely crystalline HfO₂ with an oxide layer of 75% Sc and 25% Ge", "family": "dipole layers between amorphous silica and largely crystalline hafnia", "design": {"dopant": "Ge", "codopant": "Sc", "share": 75}, "added_cations_1e14_per_cm2": {"Ge": 1.81, "Sc": 5.44}, "method": "Learned potentials made this structure. NEP89 quenched the two films, and PET-MAD relaxed them, and then, with every mass set to 25 u, melted the middle of the stack at 5000 K, held it at 3200 K for 4.5 ps, cooled it to 1400 K in 9 ps and then to 100 K, and relaxed it. r²SCAN at 500 eV (PAW, Γ point, dipole correction) then relaxed it for up to 12 steps, towards 0.12 eV/Å. Atoms tagged 0 stayed where the potentials put them, and those tagged 2 moved as one body. The undoped stacks' and crystalline oxides' values were calculated beforehand in the DFT code, with the same PAW files. A threshold shift is the vacuum step of a blank, which is the same stack with a layer of HfO₂, less this stack's.", "check_against_measurements": "This method missed its check: for six elements, differences between mean shifts were 0.32 V off, where 0.25 was allowed and predicting no change gives 0.44. That supports a large change's direction, and not its size. The other quantities are unchecked. No measured shift was compared for Ge. Measured with Sc alone, in other stacks: −0.05 V for a whole film of its oxide, with fixed charge taken out (Adachi et al., ECS Transactions 11(4), 157, 2007).", "limits": "There is no silicon channel, gate metal or fixed charge, and the layer was put at the interface by hand. The potentials have no explicit long-range electrostatics. PET-MAD's energies favour large dipoles more than r²SCAN's do, so it probably exaggerates differences between layers. The slab's free faces can set its gap. The melt's height is fixed by an assumed volume for each oxide, which the added thickness mostly repeats.", "note": "This is one small glass. Its step scatters from glass to glass by 0.6 to 1.2 V, depending on the layer, so only the mean of many is a prediction. A state's shares are as the DFT code divides it among the atoms, and another division would give other shares.", "zero_of_the_shifts": "The blank only adds HfO₂ to HfO₂, which should shift nothing, yet its vacuum step lies 0.26 ± 0.05 V from that of the stack with no layer, for an unknown cause. So the zero of these shifts is unsure by about that much, and those from the blank were mostly more negative than the measured ones. This layer's mean shift is negative from the blank and positive from the stack with no layer, so the calculation doesn't show which way it moves a threshold.", "threshold_shift_of_all_cells_V": {"mean": -0.05, "standard_error": 0.074, "cells": 128, "mean_from_the_stack_with_no_layer": 0.215}, "r2SCAN": {"vacuum_step_hafnia_less_silica_eV": -1.559, "slab_gap_eV": 4.092, "highest_filled_state_shares": {"O": 0.95, "Si": 0.01, "Hf": 0.02, "Sc": 0.02, "Ge": 0.01}, "lowest_empty_state_shares": {"O": 0.39, "Si": 0.0, "Hf": 0.59, "Sc": 0.02, "Ge": 0.0}, "threshold_shift_V": 0.811, "largest_force_left_eV_per_angstrom": 0.077, "dopants": {"Ge": {"effective_coordination_number": 3.79, "oxygen_bond_angstrom": 1.757, "share_of_its_oxygens_on_Si": 0.14, "share_of_its_oxygens_on_Hf": 0.29}, "Sc": {"effective_coordination_number": 4.33, "oxygen_bond_angstrom": 2.043, "share_of_its_oxygens_on_Si": 0.52, "share_of_its_oxygens_on_Hf": 0.35}}, "Si_O_Si_bridges": 41, "oxygens_on_one_Si": 14, "O_O_bonds": 0}, "structure_from_the_learned_potentials": {"cell_angstrom": [10.5, 10.5, 29.0], "elements": "O Si Si O Si Si O O O O O O O O Si Si O Si O O Si O Si O O O O O O O O O Si Si Si Si O Si O O O O O O O O O Si Si Si O O Si O Si Si Si O O Si O Si O O O O O O O O Si O O O O Hf O Hf Hf O O Hf O O Hf O O O O O O O O O Hf O O O O Hf Hf O Hf Hf Hf O O Hf O Hf O O Hf Hf Hf O Hf O Hf Hf O Hf O O O O O O O O O O O O Hf O O Hf O O Hf Hf O O Sc Ge O O O O Sc Ge Sc O Sc O O O O Sc O O O Sc O", "tags": "001111010100100111101010100001111000001110011111100001000101111000001001212112212111211222221112121212211222212222211212111111122121111222211212111111111111111111111", "positions_angstrom": [[3.792, 8.636, 7.839], [7.759, 6.128, 6.106], [9.756, 1.102, 9.583], [7.097, 8.925, 11.774], [10.461, 8.765, 9.1], [1.694, 10.179, 10.972], [2.529, 9.743, 5.91], [2.43, 2.586, 13.001], [0.84, 8.974, 7.713], [9.648, 7.371, 9.165], [9.82, 1.981, 8.242], [0.315, 0.647, 6.222], [8.989, 4.851, 9.93], [5.934, 2.507, 5.816], [5.158, 8.145, 8.58], [4.493, 4.823, 16.628], [8.432, 3.854, 12.273], [3.141, 1.372, 9.252], [4.393, 4.237, 15.102], [5.305, 6.587, 8.198], [8.202, 4.751, 13.578], [7.894, 6.068, 7.717], [5.514, 4.314, 10.903], [7.062, 10.428, 5.77], [6.1, 3.019, 10.091], [6.581, 5.103, 5.658], [7.075, 1.338, 7.968], [5.059, 8.904, 5.533], [7.426, 7.683, 5.697], [5.132, 8.484, 10.143], [4.651, 9.775, 12.415], [6.176, 0.47, 10.423], [9.338, 3.66, 10.97], [0.003, 4.905, 6.245], [1.467, 10.311, 6.995], [2.9, 5.617, 6.039], [6.392, 8.9, 7.838], [5.436, 4.038, 6.123], [4.766, 3.907, 12.36], [4.203, 4.96, 10.058], [8.906, 2.123, 10.522], [0.161, 3.307, 6.092], [8.515, 2.015, 5.919], [6.511, 5.515, 11.119], [0.581, 0.89, 10.565], [0.994, 8.843, 10.378], [5.401, 1.978, 14.14], [9.453, 2.592, 15.075], [6.048, 1.593, 9.255], [7.073, 1.446, 6.35], [10.377, 5.223, 7.844], [4.625, 1.343, 8.547], [3.629, 8.592, 6.203], [0.4, 3.599, 11.436], [6.535, 8.962, 6.199], [9.963, 1.967, 6.622], [4.356, 5.309, 8.463], [2.803, 2.687, 10.093], [9.2, 5.596, 5.524], [5.315, 3.606, 13.939], [3.082, 0.047, 10.252], [5.778, 9.596, 11.186], [9.419, 10.048, 9.225], [1.372, 5.433, 5.571], [4.016, 4.548, 5.452], [2.956, 5.472, 7.665], [5.168, 4.098, 7.739], [2.117, 0.875, 8.069], [9.278, 4.239, 14.733], [3.246, 7.139, 5.632], [9.157, 5.873, 8.697], [0.265, 2.597, 15.979], [4.33, 7.37, 23.548], [2.754, 9.216, 17.791], [0.832, 10.184, 23.503], [6.064, 10.341, 19.317], [4.371, 8.967, 19.896], [0.832, 3.564, 22.013], [4.332, 8.816, 22.026], [9.1, 4.089, 17.615], [6.084, 4.979, 21.531], [2.715, 4.939, 19.306], [0.878, 6.851, 15.823], [6.064, 8.67, 17.917], [4.331, 3.563, 22.015], [9.422, 8.937, 17.939], [1.947, 5.74, 13.032], [6.084, 10.229, 21.541], [0.831, 4.93, 23.488], [7.829, 10.184, 23.502], [7.834, 4.931, 23.488], [2.582, 4.978, 21.532], [7.798, 3.633, 19.783], [6.518, 0.879, 17.413], [2.832, 10.472, 19.455], [7.829, 2.126, 23.544], [2.879, 8.258, 14.256], [7.829, 7.371, 23.546], [2.275, 6.824, 18.593], [6.08, 6.226, 23.118], [7.839, 7.721, 18.057], [4.329, 2.124, 23.546], [0.832, 8.818, 22.028], [1.206, 0.989, 16.658], [6.564, 0.586, 15.433], [2.582, 2.449, 21.731], [9.582, 7.703, 21.736], [7.831, 8.817, 22.027], [9.58, 10.23, 21.546], [5.993, 4.794, 19.407], [6.08, 7.703, 21.735], [2.581, 10.23, 21.544], [9.58, 6.224, 23.118], [9.58, 0.982, 23.127], [2.581, 6.226, 23.118], [1.835, 1.312, 18.472], [9.476, 4.961, 19.378], [0.831, 2.126, 23.542], [9.426, 10.283, 19.442], [6.081, 0.978, 23.125], [0.815, 9.267, 19.718], [0.924, 8.149, 17.757], [7.961, 9.853, 15.042], [4.504, 0.988, 19.414], [0.839, 4.173, 19.788], [9.679, 1.207, 18.031], [7.737, 1.014, 19.626], [9.58, 2.451, 21.732], [4.335, 10.182, 23.5], [8.504, 7.081, 16.226], [4.332, 4.93, 23.488], [7.628, 6.148, 19.228], [10.151, 6.469, 18.253], [2.665, 1.049, 15.394], [4.171, 7.714, 18.143], [9.582, 4.978, 21.53], [6.079, 2.45, 21.732], [7.83, 3.565, 22.013], [2.582, 7.704, 21.736], [4.309, 3.764, 19.951], [8.032, 2.278, 17.992], [2.581, 0.981, 23.126], [7.834, 8.969, 19.878], [0.831, 7.37, 23.547], [0.68, 1.787, 12.525], [1.52, 7.123, 14.013], [8.059, 2.158, 15.823], [0.14, 8.109, 13.615], [9.698, 1.715, 13.766], [8.407, 6.306, 13.392], [3.479, 0.923, 13.721], [4.544, 8.592, 13.859], [2.443, 4.099, 11.752], [6.742, 4.321, 14.105], [9.817, 5.604, 16.338], [4.569, 6.457, 16.631], [4.598, 6.222, 19.402], [1.803, 0.008, 12.547], [4.973, 9.9, 14.966], [9.545, 8.666, 15.139], [5.463, 7.204, 13.554], [0.55, 9.614, 16.244], [3.168, 4.37, 17.464], [6.947, 7.055, 12.298], [5.829, 4.254, 17.461]]}, "structure_after_r2SCAN": {"cell_angstrom": [10.5, 10.5, 29.0], "elements": "O Si Si O Si Si O O O O O O O O Si Si O Si O O Si O Si O O O O O O O O O Si Si Si Si O Si O O O O O O O O O Si Si Si O O Si O Si Si Si O O Si O Si O O O O O O O O Si O O O O Hf O Hf Hf O O Hf O O Hf O O O O O O O O O Hf O O O O Hf Hf O Hf Hf Hf O O Hf O Hf O O Hf Hf Hf O Hf O Hf Hf O Hf O O O O O O O O O O O O Hf O O Hf O O Hf Hf O O Sc Ge O O O O Sc Ge Sc O Sc O O O O Sc O O O Sc O", "tags": "001111010100100111101010100001111000001110011111100001000101111000001001212112212111211222221112121212211222212222211212111111122121111222211212111111111111111111111", "positions_angstrom": [[3.792, 8.636, 7.839], [7.759, 6.128, 6.106], [9.756, 1.06, 9.552], [7.127, 8.914, 11.76], [10.454, 8.741, 9.079], [1.7, 10.109, 10.922], [2.529, 9.743, 5.91], [2.463, 2.433, 12.901], [0.84, 8.974, 7.713], [9.628, 7.362, 9.176], [9.82, 1.981, 8.242], [0.315, 0.647, 6.222], [9.002, 4.818, 9.906], [5.934, 2.507, 5.816], [5.158, 8.145, 8.58], [4.488, 4.385, 16.396], [8.329, 3.764, 12.16], [3.148, 1.339, 9.238], [4.332, 3.813, 14.883], [5.305, 6.587, 8.198], [8.156, 4.595, 13.507], [7.894, 6.068, 7.717], [5.552, 4.275, 10.83], [7.062, 10.428, 5.77], [6.158, 3.007, 10.016], [6.581, 5.103, 5.658], [7.075, 1.338, 7.968], [5.059, 8.904, 5.533], [7.426, 7.683, 5.697], [5.155, 8.447, 10.142], [4.642, 9.676, 12.372], [6.156, 0.452, 10.421], [9.317, 3.586, 10.918], [0.003, 4.905, 6.245], [1.467, 10.311, 6.995], [2.9, 5.617, 6.039], [6.392, 8.9, 7.838], [5.436, 4.038, 6.123], [4.843, 3.741, 12.241], [4.206, 4.92, 10.043], [8.88, 2.049, 10.479], [0.161, 3.307, 6.092], [8.515, 2.015, 5.919], [6.529, 5.495, 11.012], [0.602, 0.831, 10.498], [1.01, 8.776, 10.332], [5.51, 1.694, 13.905], [9.404, 2.301, 14.839], [6.056, 1.568, 9.245], [7.073, 1.446, 6.35], [10.377, 5.223, 7.844], [4.625, 1.343, 8.547], [3.629, 8.592, 6.203], [0.368, 3.498, 11.41], [6.535, 8.962, 6.199], [9.963, 1.967, 6.622], [4.356, 5.309, 8.463], [2.796, 2.659, 10.045], [9.2, 5.596, 5.524], [5.376, 3.32, 13.771], [3.095, 0.018, 10.238], [5.801, 9.564, 11.172], [9.406, 10.013, 9.196], [1.372, 5.433, 5.571], [4.016, 4.548, 5.452], [2.956, 5.472, 7.665], [5.168, 4.098, 7.739], [2.117, 0.875, 8.069], [9.276, 3.966, 14.566], [3.246, 7.139, 5.632], [9.157, 5.873, 8.697], [0.286, 2.195, 15.631], [4.419, 6.85, 23.283], [2.857, 8.745, 17.548], [0.921, 9.664, 23.238], [6.153, 9.858, 19.06], [4.463, 8.479, 19.649], [0.921, 3.044, 21.748], [4.421, 8.296, 21.761], [9.246, 3.621, 17.394], [6.173, 4.459, 21.266], [2.788, 4.476, 19.074], [0.968, 6.505, 15.639], [6.154, 8.184, 17.675], [4.42, 3.043, 21.75], [9.486, 8.475, 17.636], [2.026, 5.56, 12.878], [6.173, 9.709, 21.276], [0.92, 4.41, 23.223], [7.918, 9.663, 23.238], [7.923, 4.411, 23.223], [2.671, 4.458, 21.267], [7.878, 3.138, 19.527], [6.615, 0.449, 17.21], [2.918, 9.997, 19.198], [7.918, 1.606, 23.279], [2.89, 8.059, 14.107], [7.918, 6.85, 23.282], [2.362, 6.363, 18.365], [6.17, 5.706, 22.853], [7.912, 7.235, 17.836], [4.418, 1.604, 23.281], [0.921, 8.298, 21.763], [1.221, 0.621, 16.447], [6.631, 0.263, 15.222], [2.671, 1.929, 21.466], [9.671, 7.183, 21.472], [7.92, 8.297, 21.762], [9.669, 9.71, 21.282], [6.058, 4.308, 19.144], [6.17, 7.183, 21.47], [2.67, 9.71, 21.279], [9.67, 5.704, 22.853], [9.669, 0.462, 22.862], [2.67, 5.705, 22.853], [1.85, 0.826, 18.292], [9.566, 4.498, 19.14], [0.92, 1.606, 23.278], [9.523, 9.791, 19.171], [6.17, 0.458, 22.86], [0.888, 8.759, 19.468], [1.028, 7.714, 17.524], [8.018, 9.508, 14.874], [4.591, 0.493, 19.138], [0.922, 3.688, 19.542], [9.762, 0.74, 17.767], [7.846, 0.506, 19.4], [9.669, 1.931, 21.468], [4.424, 9.662, 23.235], [8.59, 6.595, 16.034], [4.421, 4.409, 23.224], [7.706, 5.647, 18.977], [10.249, 6.026, 18.064], [2.751, 0.761, 15.283], [4.251, 7.248, 17.903], [9.671, 4.458, 21.266], [6.168, 1.93, 21.467], [7.919, 3.045, 21.749], [2.671, 7.184, 21.471], [4.388, 3.272, 19.685], [8.129, 1.816, 17.794], [2.67, 0.46, 22.861], [7.947, 8.462, 19.619], [0.92, 6.85, 23.282], [0.678, 1.686, 12.46], [1.566, 6.905, 13.865], [8.063, 1.852, 15.648], [0.156, 7.827, 13.463], [9.524, 1.517, 13.464], [8.375, 6.151, 13.351], [3.494, 0.765, 13.574], [4.551, 8.396, 13.742], [2.482, 3.964, 11.661], [6.733, 4.119, 14.084], [9.958, 5.181, 16.162], [4.571, 6.014, 16.373], [4.683, 5.738, 19.148], [1.779, -0.113, 12.498], [5.034, 9.6, 14.914], [9.553, 8.283, 15.014], [5.475, 7.037, 13.347], [0.648, 9.242, 16.047], [3.174, 3.913, 17.231], [7.029, 7.001, 12.182], [5.836, 3.827, 17.2]]}, "run_times": ["melt and quench of 2 cells with the learned potential PET-MAD, 64 runs (165 atoms): 1,991 to 5,880 s each on 4 vCPUs (AMD EPYC, Intel Xeon).", "r²SCAN relaxation, 128 runs (165 atoms): 129 to 1,307 s each on 16 vCPUs (AMD EPYC, Intel Xeon).", "HSE06 single point, 4 runs (165 atoms): 437 to 1,139 s each on 16 vCPUs (AMD EPYC, Intel Xeon)."]}